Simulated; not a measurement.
{"material": "amorphous Ta₅₆Ga₃₀Hf₁₄ oxide", "nominal_atomic_percent": {"Ga": 9.58, "Hf": 4.47, "O": 68.05, "Ta": 17.89}, "how_its_cells_were_made": "The learned potential PET-MAD-S 1.6 cooled 6 melts of about 100 atoms (starting temperature 4100 to 4500 K) at 90 to 98 K/ps, with its pressure corrected to DFT's, to 45% of their starting temperature, and then to 300 K in a few ps. VASP, in r²SCAN+rVV10 without spin, then relaxed each glass's atoms and volume at 0 K. Springs kept the hot anions from pairing. So fast a quench leaves more disorder than a real glass has, and the composition may really crystallise or unmix.", "cell": "Number 5 of 6. One cell's values scatter about the glass's.", "atoms_in_the_cell": {"Ga": 10, "Hf": 4, "O": 68, "Ta": 18}, "structure": {"method": "A learned potential's quench, last relaxed in r²SCAN+rVV10 by our DFT code.", "cubic_cell_side_angstrom": 11.206, "positions_angstrom": {"Ga": [[1.75, 8.82, 1.38], [3.89, 9.42, 3.01], [10.1, 4.58, 7.11], [6.82, 2.34, 0.81], [5.23, 4.83, 4.13], [5.34, 9.07, 5.29], [7.32, 11.04, 10.5], [7.15, 8.8, 7.98], [1.05, 4.07, 0.29], [1.75, 9.51, 9.6]], "Hf": [[9.68, 10.61, 8.57], [9.78, 8.94, 0.85], [10.93, 2.17, 8.87], [4.09, 0.43, 0.62]], "O": [[1.87, 4.22, 1.9], [9.1, 1.38, 9.23], [9.72, 4.85, 3.01], [5.6, 5.9, 2.76], [2.85, 2.97, 8.28], [5.61, 8.61, 3.51], [6.0, 8.31, 9.31], [1.98, 9.81, 3.03], [7.71, 0.57, 1.18], [4.73, 11.07, 2.54], [8.19, 2.89, 2.16], [0.86, 9.77, 0.08], [10.95, 5.42, 5.74], [0.84, 10.01, 5.3], [10.07, 7.52, 10.6], [5.7, 3.15, 3.86], [9.5, 3.71, 8.82], [3.34, 5.22, 4.3], [2.23, 7.02, 1.27], [4.44, 7.76, 6.15], [8.83, 0.08, 6.6], [9.29, 0.84, 4.05], [0.21, 9.15, 8.62], [2.27, 4.82, 10.33], [0.52, 3.8, 7.86], [6.28, 0.73, 4.99], [8.1, 8.71, 1.77], [0.01, 8.45, 2.27], [7.8, 3.72, 11.07], [7.97, 6.85, 3.87], [0.81, 2.46, 10.59], [10.64, 2.09, 1.44], [5.61, 7.61, 0.82], [8.01, 6.1, 1.27], [5.62, 5.15, 5.88], [3.82, 10.12, 4.9], [3.15, 5.61, 7.29], [4.21, 1.8, 10.34], [11.07, 0.71, 7.45], [3.57, 9.47, 1.02], [10.57, 4.79, 0.3], [6.77, 1.64, 10.23], [6.89, 4.57, 8.52], [9.87, 2.83, 6.25], [2.84, 7.63, 3.79], [5.57, 10.42, 10.91], [10.29, 10.91, 1.52], [5.16, 0.83, 7.72], [6.99, 7.31, 6.91], [0.79, 1.34, 4.91], [11.2, 0.31, 9.86], [5.23, 1.96, 1.61], [8.94, 10.09, 10.51], [2.58, 0.44, 7.01], [3.4, 1.53, 4.37], [0.76, 6.33, 8.6], [3.13, 8.31, 9.85], [2.18, 0.81, 1.16], [7.32, 2.25, 7.42], [8.5, 5.05, 5.7], [0.62, 6.29, 3.54], [1.51, 7.54, 5.89], [7.41, 10.69, 8.58], [10.28, 7.95, 4.68], [6.44, 9.78, 6.5], [2.8, 11.04, 9.67], [9.04, 8.71, 8.09], [9.28, 6.1, 7.96]], "Ta": [[2.2, 5.86, 2.71], [9.79, 6.1, 4.44], [3.1, 6.64, 5.7], [6.87, 0.51, 6.83], [6.85, 7.32, 2.44], [9.0, 4.58, 1.26], [3.6, 1.29, 8.66], [9.17, 1.18, 2.23], [2.0, 4.79, 8.52], [7.78, 2.97, 9.15], [0.49, 0.69, 0.44], [4.82, 8.61, 10.69], [7.12, 5.53, 6.88], [10.4, 7.4, 8.8], [5.1, 1.43, 3.66], [10.29, 1.19, 5.72], [2.29, 0.13, 5.27], [0.86, 8.45, 4.19]]}}, "density": {"method": "The volume that VASP's r²SCAN+rVV10 gave after the learned potential's quench.", "known_error": "It was 4% from the measured density (root mean square) in 45 oxide glasses and dense films.", "g_per_cm3": 6.79}, "thermal_conductivity": {"method": "Calculated by the harmonic theory of Allen and Feldman, in r²SCAN+rVV10 without spin, by our plane-wave PAW DFT code. That relaxed the cell's atoms again at its volume, to 0.003 eV/Å, and found its force constants by perturbation theory, at 500 eV and Γ. They were interpolated to 4×4×4 wavevectors, with the long-ranged forces of the Born charges. A mode's diffusivity sums its couplings to the others by the heat flux, and we gave that sum's delta function a Gaussian's standard deviation of 1.1 meV, which is four spacings of the lower half of the modes. The modes have Bose–Einstein statistics, and the structure is frozen at every temperature. Anharmonicity, the long free paths of sound waves, any electrons' heat and a film's interfaces are left out.", "known_error": "It usually reads low, and it failed its check on films. For about 55 bulk oxide glasses at room temperature, it gave a median 0.8 of the measured value, and 0.65 to 1.1 for eight in ten. About a quarter of those were measured as diffusivities, which we multiplied by our own heat capacities. For 19 oxide and nitride films the median was 0.8 too, but that range was 0.5 to 1.6, and it predicted the changes between one laboratory's films no better than assuming none. In–Zn and In–Ga–Zn oxides read 0.45 to 0.75, and no oxide of Hf or Zr could be checked. Other temperatures are nearly unchecked, and the cold values can be much lower still, as Si₃N₄'s was at 100 K.", "at_300_k_w_per_m_k": 0.619, "along_x_y_and_z_at_300_k_w_per_m_k": [0.628, 0.628, 0.601], "by_temperature_w_per_m_k": {"100 K": 0.335, "150 K": 0.44, "200 K": 0.518, "250 K": 0.576, "300 K": 0.619, "400 K": 0.676, "500 K": 0.71, "600 K": 0.73}}, "dielectric_response": {"method": "Perturbation theory in r²SCAN+rVV10 by our DFT code, on a shifted 2×2×2 mesh, with the ions' part from the harmonic modes at Γ. One soft mode can dominate that part in a cell.", "known_error": "These weren't themselves checked against measurements. In 356 oxide cells both constants were a median 2% above those of a method in VASP, whose static constant erred by about 25% against measured oxides. That one was 1.6 to 1.8 times too high for five of nine films with much La or Zr, and only 0.4 to 0.6 of the four highest measured constants, those of Nb₂O₅, SrTa₂O₆, LaLuO₃ and a bismuth borate.", "electronic_dielectric_constant": 3.78, "static_dielectric_constant": 14.1, "mean_born_charges_e": {"Ga": 3.24, "Hf": 4.78, "O": -2.25, "Ta": 5.65}}, "run_times": ["r²SCAN+rVV10 relaxation, perturbation theory with a field and Allen–Feldman sums in our DFT code (100 atoms): 601 s on 16 vCPUs (AMD EPYC)."]}